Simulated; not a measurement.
{"material": "amorphous Ta₀.₆Si₀.₄O₂.₃ on monolayer MoTe₂", "family": "amorphous insulators on monolayer channels", "design": {"channel": "MoTe2", "host": "Ta", "guest": "Si", "share": 0.4, "nitrogen": 0}, "what": "one periodic stack of amorphous Ta₀.₆Si₀.₄O₂.₃ and monolayer MoTe₂, with two interfaces", "formula": "Mo12Ta26H8O103Si17Te24", "method": "A stack is periodic, with one perfect trigonal prismatic sheet of 12 formula units between the two faces of a film of the insulator. The film was melted and quenched alone by the learned potential PET-MAD, with every mass set to 25 u, and four hydrogens on each face, which extra anions balance (two H₂O in an oxide). Restraints kept it within 21 Å, the anions apart, and each hydrogen on an anion near its face. That potential, with D3's dispersion, laid the sheet on the film and set the stack's height. Then r²SCAN+rVV10 relaxed its atoms for up to about eight steps at Γ, and r²SCAN at one other k-point lined up the sheet and the film's middle by the potentials at their atoms. The insulator's edges are medians over 6 cells of the glass alone, which PET-MAD quenched and r²SCAN relaxed. They are from PBE0 with 1/ε∞ of exact exchange, in one snapshot of PET-MAD's zero-point and 300 K vibrations. The sheet is cut from the 2H crystal, as r²SCAN+rVV10 relaxes that. Its edges are the free sheet's in HSE06, each moved as spin–orbit coupling moves r²SCAN's. The code is our DFT code, but for the crystal, the spin–orbit shifts and the glass's ε∞, which are VASP's.", "check_against_measurements": {"summary": "This method failed its check, against 20 barriers for holes by photoemission on MoS₂ and WS₂ of one or more layers. A change of insulator was 1.31 eV off (root mean square), where 0.5 was allowed and predicting no change gives 1.28. The values were 1.0 eV off, and the worst, one each of TiO₂ and ZnO, 2.5 eV. Three changes of channel on silica were 0.95 eV off, against 0.57. Six conduction edges by internal photoemission were from 0.4 eV too low to 1.4 eV too high. These figures are from before hydrogen was tethered to the anions in the melt. The channel's gap, which the barrier for electrons subtracts, is unchecked, as are the density, the permittivity and the bonds.", "properties": {}}, "caveats": ["The barriers rest on the dipoles of the film's faces, which the potential and the assumed amount of hydrogen set, and the standard errors leave that out. The potential feels no long-range field, and nothing keeps a film unpolarised. So a stack's barriers are for the film's middle, between faces whose own can differ by 2 eV. An insulator that is grown on a sheet may meet it quite differently, and its screening of the sheet's gap isn't included.", "A stack has a gap if r²SCAN gives it over 0.3 eV at its one k-point. The others are averaged in, and the mean is unsound if they are the majority.", "By our own rule, a cell is partly crystallised if its cations' strongest Bragg peak is over half a perfect crystal's. Glassy ones have 0.15 to 0.4 of it, and some lie between.", "The hybrid's gaps of these glasses can miss those of real films by about 2 eV either way. Silica's is 9.9 eV against a measured 8.9 (Afanas'ev and Stesmans, 2000).", "The quick quench leaves defects in some films, such as molecules of water, or silicon with under four anions."], "this_stack": {"electron_barrier_ev": 1.068, "hole_barrier_ev": 3.937, "r2scan_gap_at_one_k_point_ev": 1.524}, "mean_of_all_stacks": {"electron_barrier_ev": 0.659, "hole_barrier_ev": 4.347, "percent_with_a_gap": 93.75}, "partly_crystallised": false, "strongest_bragg_peak_of_the_cations": 0.185, "closest_pair_across_without_hydrogen": {"atoms": "Te–O", "angstrom": 3.14}, "hydrogens_on_no_anion": 0, "oxygens_with_two_or_more_hydrogens": 1, "silicons_with_under_four_anions": 0, "quench_ps": 14.4, "structure_from_learned_potential": {"lattice_angstrom": [[12.271, 0.0, 0.0], [-6.135, 10.627, 0.0], [0.0, 0.0, 27.374]], "sites_fractional": [["Mo", 0.1691, 0.6745, 0.0699], ["Te", 0.8371, 0.3437, 0.0057], ["Te", 0.8371, 0.3418, 0.1339], ["Mo", 0.3363, 0.0082, 0.0695], ["Te", 0.0018, 0.6744, 0.0043], ["Te", 0.0034, 0.6757, 0.1359], ["Mo", 0.1691, 0.1747, 0.0705], ["Te", 0.8344, 0.8403, 0.005], ["Te", 0.8371, 0.843, 0.1362], ["Mo", 0.3362, 0.5075, 0.0707], ["Te", 0.0023, 0.174, 0.0042], ["Te", 0.0026, 0.1747, 0.136], ["Mo", 0.5036, 0.8421, 0.0699], ["Te", 0.1706, 0.5079, 0.0044], ["Te", 0.1694, 0.5083, 0.1358], ["Mo", 0.5017, 0.3407, 0.0711], ["Te", 0.1689, 0.008, 0.0042], ["Te", 0.17, 0.0081, 0.1355], ["Mo", 0.6689, 0.6754, 0.0716], ["Te", 0.3357, 0.3407, 0.0052], ["Te", 0.3351, 0.3403, 0.1366], ["Mo", 0.8356, 0.0085, 0.0702], ["Te", 0.5032, 0.6739, 0.0049], ["Te", 0.5017, 0.6752, 0.1362], ["Mo", 0.6688, 0.1737, 0.0696], ["Te", 0.337, 0.8412, 0.0041], ["Te", 0.3359, 0.8418, 0.135], ["Mo", 0.836, 0.5104, 0.0707], ["Te", 0.5035, 0.1766, 0.0042], ["Te", 0.5026, 0.1723, 0.1351], ["Mo", 0.0026, 0.8415, 0.0702], ["Te", 0.6673, 0.509, 0.0064], ["Te", 0.6687, 0.5073, 0.1369], ["Mo", 0.0048, 0.3416, 0.07], ["Te", 0.6693, 0.0077, 0.0036], ["Te", 0.6694, 0.0089, 0.1358], ["O", 0.9864, 0.7202, 0.7297], ["O", 0.3502, 0.9084, 0.3503], ["O", 0.4136, 0.4385, 0.4409], ["O", 0.6099, 0.3892, 0.3207], ["O", 0.8953, 0.3748, 0.324], ["O", 0.1284, 0.7134, 0.4632], ["O", 0.6191, 0.101, 0.49], ["O", 0.181, 0.7359, 0.5577], ["Ta", 0.6231, 0.681, 0.6772], ["O", 0.3556, 0.754, 0.8167], ["O", 0.5634, 0.7766, 0.47], ["O", 0.0714, 0.1428, 0.6929], ["Ta", 0.4463, 0.8967, 0.866], ["O", 0.4957, 0.2893, 0.2382], ["O", 0.5432, 0.8032, 0.6495], ["O", 0.1317, 0.6145, 0.7946], ["Ta", 0.0373, 0.0955, 0.5479], ["Ta", 0.9898, 0.6639, 0.4176], ["Ta", 0.9002, 0.0554, 0.7096], ["O", 0.633, 0.0276, 0.6213], ["O", 0.1357, 0.1779, 0.6036], ["Ta", 0.2279, 0.6791, 0.5024], ["O", 0.9336, 0.0102, 0.4863], ["O", 0.2664, 0.1885, 0.4238], ["O", 0.4989, 0.8192, 0.9041], ["O", 0.7306, 0.2821, 0.2478], ["Ta", 0.9345, 0.1097, 0.3172], ["O", 0.5821, 0.3858, 0.8042], ["O", 0.9871, 0.3316, 0.4542], ["O", 0.8549, 0.7147, 0.5512], ["O", 0.4056, 0.8472, 0.7104], ["O", 0.4043, 0.1135, 0.7175], ["O", 0.2168, 0.3241, 0.3769], ["Ta", 0.6015, 0.4771, 0.8621], ["O", 0.1973, 0.3375, 0.4754], ["O", 0.0182, 0.0494, 0.378], ["Si", 0.9786, 0.7056, 0.6704], ["O", 0.0196, 0.238, 0.5359], ["O", 0.32, 0.0549, 0.6283], ["Ta", 0.7037, 0.1746, 0.8547], ["Ta", 0.2091, 0.1717, 0.349], ["O", 0.6759, 0.9296, 0.5459], ["O", 0.8247, 0.5399, 0.7939], ["O", 0.831, 0.7587, 0.7811], ["Ta", 0.1873, 0.7789, 0.8167], ["Ta", 0.7128, 0.9206, 0.6124], ["O", 0.0769, 0.9101, 0.5771], ["Si", 0.7108, 0.3992, 0.779], ["O", 0.697, 0.1523, 0.3294], ["Si", 0.3975, 0.1746, 0.6645], ["O", 0.8923, 0.558, 0.6591], ["Si", 0.2733, 0.3267, 0.4306], ["O", 0.7169, 0.4795, 0.5884], ["Si", 0.31, 0.5223, 0.6804], ["Ta", 0.2939, 0.0777, 0.482], ["O", 0.6771, 0.5665, 0.6774], ["O", 0.9268, 0.2012, 0.3698], ["O", 0.8144, 0.9416, 0.3071], ["O", 0.8825, 0.1897, 0.2711], ["O", 0.7656, 0.3065, 0.4171], ["O", 0.5281, 0.0036, 0.8037], ["Ta", 0.6208, 0.2451, 0.4612], ["O", 0.0232, 0.7556, 0.8223], ["O", 0.6743, 0.662, 0.3205], ["O", 0.4836, 0.1308, 0.3075], ["O", 0.2857, 0.5268, 0.7391], ["Si", 0.9277, 0.8281, 0.59], ["O", 0.6458, 0.6397, 0.8413], ["O", 0.8768, 0.5891, 0.4723], ["Si", 0.6947, 0.7391, 0.7963], ["O", 0.3662, 0.8637, 0.6185], ["O", 0.7194, 0.2828, 0.8028], ["O", 0.511, 0.9074, 0.4219], ["O", 0.3244, 0.6689, 0.4451], ["O", 0.6393, 0.6092, 0.4126], ["O", 0.7122, 0.8685, 0.8191], ["O", 0.923, 0.9826, 0.8719], ["O", 0.5362, 0.2853, 0.6481], ["O", 0.2706, 0.8496, 0.8777], ["O", 0.7141, 0.3705, 0.5072], ["O", 0.5311, 0.1316, 0.4047], ["O", 0.9509, 0.8117, 0.4304], ["O", 0.7713, 0.8929, 0.6888], ["Si", 0.4036, 0.789, 0.656], ["O", 0.689, 0.7511, 0.6133], ["O", 0.6088, 0.6975, 0.7479], ["O", 0.6045, 0.3973, 0.4206], ["O", 0.7029, 0.3816, 0.7222], ["O", 0.275, 0.9085, 0.7742], ["O", 0.137, 0.4265, 0.8349], ["Si", 0.4656, 0.7531, 0.4244], ["Ta", 0.5271, 0.0351, 0.3525], ["O", 0.121, 0.7816, 0.649], ["O", 0.7713, 0.3073, 0.6389], ["Ta", 0.6508, 0.811, 0.3379], ["O", 0.8944, 0.9458, 0.5836], ["O", 0.9206, 0.0333, 0.7769], ["O", 0.4012, 0.8299, 0.5183], ["O", 0.1738, 0.1127, 0.5121], ["Ta", 0.7118, 0.4285, 0.6541], ["O", 0.3648, 0.2619, 0.3171], ["O", 0.7208, 0.4609, 0.8987], ["Ta", 0.7364, 0.1554, 0.6643], ["O", 0.6076, 0.5273, 0.5029], ["Si", 0.2337, 0.9152, 0.3736], ["O", 0.1071, 0.782, 0.3713], ["O", 0.8465, 0.1699, 0.7211], ["O", 0.2623, 0.9646, 0.4307], ["Si", 0.4906, 0.2632, 0.2968], ["Ta", 0.5625, 0.9226, 0.4962], ["O", 0.459, 0.4187, 0.895], ["O", 0.6069, 0.0961, 0.7113], ["O", 0.0137, 0.5269, 0.3993], ["O", 0.4528, 0.5532, 0.6709], ["O", 0.8503, 0.0901, 0.6385], ["O", 0.213, 0.0204, 0.3458], ["O", 0.7522, 0.8746, 0.3972], ["O", 0.146, 0.5011, 0.5167], ["O", 0.3006, 0.638, 0.6562], ["O", 0.5633, 0.7429, 0.2654], ["Si", 0.8429, 0.9978, 0.828], ["Ta", 0.229, 0.8892, 0.597], ["Ta", 0.7604, 0.545, 0.5252], ["Ta", 0.9196, 0.3513, 0.3934], ["O", 0.4573, 0.2114, 0.4864], ["O", 0.4997, 0.7047, 0.3754], ["Ta", 0.6841, 0.5386, 0.3589], ["O", 0.0995, 0.1592, 0.2959], ["O", 0.295, 0.9815, 0.5329], ["O", 0.3822, 0.5463, 0.8381], ["O", 0.5804, 0.913, 0.3265], ["O", 0.555, 0.0683, 0.8915], ["O", 0.8501, 0.5954, 0.3676], ["Si", 0.186, 0.2391, 0.6571], ["Si", 0.9123, 0.6889, 0.7809], ["O", 0.9128, 0.7817, 0.6464], ["O", 0.3126, 0.2414, 0.6727], ["Ta", 0.2682, 0.5708, 0.8027], ["Ta", 0.4494, 0.9976, 0.7427], ["O", 0.2105, 0.3826, 0.6605], ["Si", 0.5597, 0.4879, 0.4473], ["Si", 0.0857, 0.3564, 0.4967], ["O", 0.8045, 0.1025, 0.8421], ["Ta", 0.9119, 0.935, 0.4254], ["O", 0.7911, 0.2929, 0.8979], ["Si", 0.7995, 0.2527, 0.2927], ["H", 0.4948, 0.7557, 0.256], ["H", 0.5714, 0.2934, 0.2258], ["H", 0.5453, 0.6598, 0.2557], ["H", 0.7867, 0.328, 0.2211], ["H", 0.7581, 0.4049, 0.901], ["H", 0.0128, 0.0337, 0.8699], ["H", 0.053, 0.4135, 0.8331], ["H", 0.3957, 0.5009, 0.865]]}, "structure_after_r2scan": {"lattice_angstrom": [[12.271, 0.0, 0.0], [-6.135, 10.627, 0.0], [0.0, 0.0, 27.374]], "sites_fractional": [["Mo", 0.2259, 0.7405, 0.0692], ["Te", 0.8971, 0.4134, 0.0041], ["Te", 0.8949, 0.4097, 0.1332], ["Mo", 0.3916, 0.0754, 0.0686], ["Te", 0.06, 0.7432, 0.0036], ["Te", 0.0613, 0.7434, 0.1355], ["Mo", 0.2269, 0.2412, 0.0693], ["Te", 0.8936, 0.9086, 0.0048], ["Te", 0.8957, 0.9116, 0.1355], ["Mo", 0.3928, 0.5768, 0.0695], ["Te", 0.0607, 0.2424, 0.0035], ["Te", 0.0611, 0.2428, 0.1351], ["Mo", 0.562, 0.9108, 0.0689], ["Te", 0.2283, 0.5765, 0.0027], ["Te", 0.2274, 0.5763, 0.1356], ["Mo", 0.562, 0.4117, 0.0691], ["Te", 0.2261, 0.0757, 0.0027], ["Te", 0.2286, 0.0769, 0.1357], ["Mo", 0.7277, 0.7425, 0.071], ["Te", 0.3937, 0.4103, 0.0038], ["Te", 0.3937, 0.4095, 0.1347], ["Mo", 0.8931, 0.0769, 0.0694], ["Te", 0.5624, 0.7423, 0.0042], ["Te", 0.5596, 0.7438, 0.135], ["Mo", 0.7286, 0.2411, 0.0679], ["Te", 0.393, 0.9083, 0.0037], ["Te", 0.3934, 0.9094, 0.1342], ["Mo", 0.8934, 0.5789, 0.0699], ["Te", 0.5601, 0.2429, 0.0032], ["Te", 0.5624, 0.2419, 0.132], ["Mo", 0.0629, 0.9108, 0.0698], ["Te", 0.728, 0.5799, 0.0041], ["Te", 0.7262, 0.5752, 0.1364], ["Mo", 0.0642, 0.411, 0.0692], ["Te", 0.7277, 0.0747, 0.0023], ["Te", 0.7272, 0.0768, 0.1351], ["O", 0.9659, 0.7011, 0.7306], ["O", 0.3492, 0.9034, 0.3506], ["O", 0.4121, 0.422, 0.4372], ["O", 0.6014, 0.3812, 0.3199], ["O", 0.9025, 0.3634, 0.325], ["O", 0.1193, 0.699, 0.466], ["O", 0.609, 0.0825, 0.4917], ["O", 0.167, 0.7224, 0.5599], ["Ta", 0.6089, 0.6635, 0.6767], ["O", 0.3263, 0.7327, 0.8162], ["O", 0.5474, 0.7502, 0.4742], ["O", 0.0519, 0.1349, 0.696], ["Ta", 0.4251, 0.8807, 0.8642], ["O", 0.4696, 0.2861, 0.2391], ["O", 0.5299, 0.7893, 0.649], ["O", 0.1013, 0.5912, 0.7996], ["Ta", 0.0314, 0.0751, 0.5503], ["Ta", 0.9835, 0.6486, 0.4185], ["Ta", 0.8787, 0.0425, 0.7099], ["O", 0.6174, 0.0099, 0.6159], ["O", 0.1218, 0.159, 0.6072], ["Ta", 0.2146, 0.6603, 0.5059], ["O", 0.9306, 0.9899, 0.4885], ["O", 0.2582, 0.1732, 0.4274], ["O", 0.4867, 0.807, 0.899], ["O", 0.7461, 0.2909, 0.2453], ["Ta", 0.9248, 0.0925, 0.3168], ["O", 0.5621, 0.3615, 0.7967], ["O", 0.9945, 0.3138, 0.4526], ["O", 0.8451, 0.6979, 0.5523], ["O", 0.3822, 0.8193, 0.7108], ["O", 0.3855, 0.0987, 0.7218], ["O", 0.2011, 0.3056, 0.3818], ["Ta", 0.5587, 0.4422, 0.8551], ["O", 0.2072, 0.335, 0.4813], ["O", 0.0103, 0.035, 0.3807], ["Si", 0.963, 0.6893, 0.6714], ["O", 0.0153, 0.219, 0.5362], ["O", 0.3052, 0.0417, 0.6318], ["Ta", 0.6899, 0.163, 0.8607], ["Ta", 0.1989, 0.1568, 0.352], ["O", 0.6709, 0.909, 0.5448], ["O", 0.8052, 0.5223, 0.7948], ["O", 0.8059, 0.7365, 0.7813], ["Ta", 0.1645, 0.7606, 0.8184], ["Ta", 0.6993, 0.9041, 0.612], ["O", 0.0636, 0.9007, 0.5775], ["Si", 0.6983, 0.3796, 0.7789], ["O", 0.6905, 0.1517, 0.3235], ["Si", 0.3802, 0.1605, 0.6693], ["O", 0.8784, 0.5426, 0.658], ["Si", 0.268, 0.3128, 0.4337], ["O", 0.6981, 0.462, 0.5893], ["Si", 0.2978, 0.5096, 0.6784], ["Ta", 0.2899, 0.0651, 0.4837], ["O", 0.6634, 0.5481, 0.6801], ["O", 0.9069, 0.1743, 0.3702], ["O", 0.8052, 0.9247, 0.3084], ["O", 0.8794, 0.1763, 0.2706], ["O", 0.7658, 0.286, 0.4199], ["O", 0.5052, 0.9782, 0.8005], ["Ta", 0.6185, 0.2283, 0.4628], ["O", 0.0004, 0.7398, 0.8234], ["O", 0.6715, 0.6552, 0.3224], ["O", 0.4736, 0.1257, 0.3045], ["O", 0.2792, 0.5253, 0.7365], ["Si", 0.9137, 0.8123, 0.5909], ["O", 0.6058, 0.6082, 0.8365], ["O", 0.8671, 0.5746, 0.4725], ["Si", 0.6697, 0.7187, 0.796], ["O", 0.3546, 0.8532, 0.6197], ["O", 0.7104, 0.2706, 0.8076], ["O", 0.4934, 0.8831, 0.4287], ["O", 0.3085, 0.6447, 0.4487], ["O", 0.637, 0.5944, 0.4133], ["O", 0.6905, 0.8467, 0.8213], ["O", 0.9041, 0.9573, 0.8701], ["O", 0.5191, 0.2728, 0.653], ["O", 0.2495, 0.8335, 0.8781], ["O", 0.711, 0.3536, 0.509], ["O", 0.5323, 0.1205, 0.4036], ["O", 0.945, 0.7963, 0.4291], ["O", 0.7579, 0.8779, 0.6873], ["Si", 0.3895, 0.7724, 0.6556], ["O", 0.6743, 0.732, 0.6133], ["O", 0.5899, 0.6874, 0.7459], ["O", 0.6048, 0.3813, 0.4216], ["O", 0.7051, 0.3609, 0.7222], ["O", 0.2487, 0.8835, 0.7723], ["O", 0.0959, 0.3834, 0.8127], ["Si", 0.4512, 0.7303, 0.4288], ["Ta", 0.5241, 0.0353, 0.3479], ["O", 0.1063, 0.7681, 0.6502], ["O", 0.7501, 0.2889, 0.6349], ["Ta", 0.6407, 0.7985, 0.3409], ["O", 0.8804, 0.9289, 0.5853], ["O", 0.8897, 0.0182, 0.7772], ["O", 0.3881, 0.8058, 0.5232], ["O", 0.1724, 0.1021, 0.5153], ["Ta", 0.6971, 0.4115, 0.6553], ["O", 0.3561, 0.2527, 0.3223], ["O", 0.6672, 0.4245, 0.8975], ["Ta", 0.7109, 0.1361, 0.6615], ["O", 0.6004, 0.5092, 0.503], ["Si", 0.2308, 0.9031, 0.3757], ["O", 0.1077, 0.7665, 0.3738], ["O", 0.8167, 0.1518, 0.7192], ["O", 0.2597, 0.9509, 0.4329], ["Si", 0.479, 0.2587, 0.2961], ["Ta", 0.5476, 0.9001, 0.4987], ["O", 0.4049, 0.3698, 0.8788], ["O", 0.574, 0.0666, 0.7049], ["O", 0.0061, 0.5105, 0.4021], ["O", 0.4394, 0.5363, 0.6686], ["O", 0.8315, 0.0744, 0.6382], ["O", 0.205, 0.0064, 0.349], ["O", 0.7426, 0.8606, 0.3996], ["O", 0.1305, 0.4816, 0.5205], ["O", 0.288, 0.6216, 0.6507], ["O", 0.5577, 0.7372, 0.2682], ["Si", 0.8193, 0.9781, 0.8302], ["Ta", 0.2176, 0.877, 0.599], ["Ta", 0.7515, 0.5274, 0.5265], ["Ta", 0.9187, 0.334, 0.3944], ["O", 0.4542, 0.1963, 0.487], ["O", 0.491, 0.6914, 0.3783], ["Ta", 0.6818, 0.5296, 0.3583], ["O", 0.0927, 0.1444, 0.2984], ["O", 0.2869, 0.9683, 0.5355], ["O", 0.3323, 0.5183, 0.8439], ["O", 0.5792, 0.9097, 0.3316], ["O", 0.5297, 0.0549, 0.8879], ["O", 0.8478, 0.5836, 0.3668], ["Si", 0.1691, 0.2247, 0.6601], ["Si", 0.8915, 0.6714, 0.782], ["O", 0.8983, 0.7662, 0.6473], ["O", 0.2941, 0.2259, 0.6772], ["Ta", 0.237, 0.5474, 0.8002], ["Ta", 0.4226, 0.9717, 0.7421], ["O", 0.1956, 0.3691, 0.6604], ["Si", 0.5571, 0.4705, 0.4468], ["Si", 0.0843, 0.3404, 0.499], ["O", 0.7839, 0.0824, 0.8481], ["Ta", 0.9036, 0.9184, 0.4269], ["O", 0.767, 0.2748, 0.9068], ["Si", 0.8048, 0.2503, 0.2899], ["H", 0.5375, 0.7878, 0.2471], ["H", 0.5226, 0.2713, 0.217], ["H", 0.5813, 0.6877, 0.2479], ["H", 0.8011, 0.3446, 0.2198], ["H", 0.7122, 0.379, 0.9061], ["H", 0.9878, 0.0242, 0.8769], ["H", 0.0142, 0.3761, 0.8102], ["H", 0.3457, 0.4564, 0.8626]]}, "definitions": "The barrier for holes is the channel's valence edge less the insulator's, and that for electrons is the insulator's conduction edge less the channel's. By our own rule, the glass's valence edge passes over one filled level for every 20 anions, which in oxides usually puts it 0.2 to 0.7 eV under the highest, and with nitrogen can put it further. Its conduction edge passes over up to as many empty levels that are spread over fewer than ten atoms.", "run_times": ["r²SCAN and HSE06 on the channel in our DFT code, 2 runs (3 to 12 atoms): 17 to 235 s each on 16 vCPUs (AMD EPYC, Intel Xeon).", "melt, quench and vibrations of the glass with PET-MAD, 6 runs (99 atoms): 1,942 to 2,043 s each on 4 vCPUs (AMD EPYC).", "r²SCAN relaxation of the glass in our DFT code, 6 runs (99 atoms): 217 to 488 s each on 16 vCPUs (AMD EPYC, Intel Xeon).", "levels of the glass in our DFT code, once with HSE06 and twice with dielectric-dependent PBE0, 6 runs (99 atoms): 219 to 528 s each on 16 vCPUs (AMD EPYC, Intel Xeon).", "melt and quench of the film with PET-MAD, 16 runs (154 atoms): 1,973 to 4,379 s each on 4 vCPUs (AMD EPYC).", "relaxation of the sheet on the film with PET-MAD and D3, 16 runs (190 atoms): 399 to 1,083 s each on 4 vCPUs (AMD EPYC).", "r²SCAN+rVV10 relaxation of the stack in our DFT code, 16 runs (190 atoms): 108 to 1,097 s each on 16 vCPUs (AMD EPYC, Intel Xeon)."]}